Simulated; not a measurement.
{"formula": "Na2Ti6O13", "space_group": "C2/m", "property": "relaxed structure and ground state", "method": {"name": "MS2", "program": "VASP 6.6.1", "in_general": "The crystal is relaxed with density functional theory in VASP, a plane-wave PAW code, using MS2, a meta-GGA functional, with spin. DFT starts from a learned potential's guess (PET-MAD or PET-OMat) where that lies near the starting structure, and from the starting structure too where the guess goes far. A few collinear magnetic orders are tried wherever a moment survives, and the relaxation keeps the starting symmetry unless such an order lowers it. All this is at 0 K, for perfectly ordered crystals, without zero-point energy, spin–orbit coupling, a Hubbard U or long-range dispersion forces. VASP gives the energies, forces and stresses, and our own optimiser moves the atoms and the cell, with the stress corrected for the finite cutoff. In our tests, runs on one structure settled in states up to 0.17 eV per atom apart, and volumes were up to 8% too small."}, "values": {"volume_Å3_per_atom": 12.18, "density_g_per_cm3": 3.51, "formation_energy_eV_per_atom": -3.018, "band_gap_eV": 3.41, "least_direct_gap_eV": 3.41, "magnetic_order": "none"}, "structure": {"cell": {"a": 15.1, "b": 3.733, "c": 9.187, "beta": 98.85}, "sites": [["Na", "4i", 0.4629, 0, 0.2688], ["Ti", "4i", 0.1147, 0, 0.0962], ["Ti", "4i", 0.1658, 0, 0.4357], ["Ti", "4i", 0.2274, 0, 0.7696], ["O", "2a", 0, 0, 0], ["O", "4i", 0.0695, 0, 0.2928], ["O", "4i", 0.1263, 0, 0.6149], ["O", "4i", 0.1635, 0, 0.9142], ["O", "4i", 0.2403, 0, 0.2472], ["O", "4i", 0.2973, 0, 0.5706], ["O", "4i", 0.3561, 0, 0.8805]], "relaxed_in": "MS2", "starting_structure": "a measured one from the Crystallography Open Database", "before_relaxation": {"space_group": "C2/m", "cell": {"a": 15.11, "b": 3.744, "c": 9.169, "beta": 98.98}, "sites": [["Na", "4i", 0.4611, 0, 0.2658], ["Ti", "4i", 0.1144, 0, 0.0973], ["Ti", "4i", 0.1663, 0, 0.4364], ["Ti", "4i", 0.228, 0, 0.7709], ["O", "2a", 0, 0, 0], ["O", "4i", 0.0705, 0, 0.2924], ["O", "4i", 0.1266, 0, 0.6141], ["O", "4i", 0.1637, 0, 0.9132], ["O", "4i", 0.24, 0, 0.2447], ["O", "4i", 0.297, 0, 0.5713], ["O", "4i", 0.3567, 0, 0.883]]}}, "measured": ["Measured at an unlisted temperature: a = 15.110 Å, b = 3.744 Å, c = 9.169 Å and β = 98.98° (Kataoka et al., Chemistry of Materials, 2011; COD 4000748). The relaxed volume is 0.1% smaller. In the measured cell, the relaxed fractional coordinates put every atom within 0.04 Å of its measured place."], "notes_on_the_results": {"notes": ["Relaxed Na₂Ti₆O₁₃: space group C2/m, 21 atoms in the primitive cell, 12.18 Å³ per atom, 3.51 g/cm³", "Neighbours: Na has 10 O (4 at 2.45 to 2.62 and 6 at 2.99 to 3.34 Å) [2 more O at 3.68 to 3.69 Å]. Ti1, Ti2 and Ti3 have 6 O at 1.76 to 2.25 Å [TiO₆ octahedron, uneven bonds, angles 76 to 108°]. O1 has 2 Ti at 1.82 Å (180° apart) and 4 Na at 3.21 Å. O2 has 2 Ti at 1.80 and 2.03 Å (108° apart) and 2 Na at 2.45 Å. O3 has 2 Ti at 1.84 and 1.92 Å (109° apart) and 2 Na at 2.62 Å. O4 has 2 Ti at 1.76 and 1.93 Å (169° apart) and 2 Na at 2.99 Å. O5 and O6 have 4 Ti at 1.94 to 2.25 Å. O7 has 3 Ti (2 at 1.92 and 1 at 2.05 Å). The shortest Ti–Ti distance is 3.07 Å, Na–Ti 3.40 Å and Na–Na 3.73 Å.", "Formation energy: −3.018 eV per atom, from bcc Na (space group Im-3m), hcp Ti (space group P6_3/mmc) and O₂ molecules.", "Magnetism: no moments survive from a start with parallel spins.", "Band gap (MS2): 3.41 eV, direct, at a point near k = (1, 0.33, 0). The valence bands are as high at a point near k = (0.38, 0.42, −0.2), to within 0.01 eV. Here k is in the reciprocal axes of the conventional cell."]}, "run_times": {"this_calculation": ["VASP, MS2 single point (21 atoms, 25 k-points, spin-polarised, light settings): 13 min on 4 vCPUs (AMD EPYC).", "VASP, MS2 single point (21 atoms, 96 k-points): 7.0 min on 16 vCPUs (AMD EPYC).", "The learned potential PET-OMat, finite-difference Hessian to precondition DFT's relaxation (21 atoms): 12 s on 4 vCPUs (AMD EPYC).", "VASP, MS2 relaxation (21 atoms, 25 k-points, 3 steps): 7.8 min on 16 vCPUs (AMD EPYC).", "VASP, MS2 single point with band energies (21 atoms, 48 k-points, bands at 126 k-points): 25 min on 16 vCPUs (AMD EPYC).", "Together these used 11 vCPU-hours."]}}